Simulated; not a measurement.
{"formula": "Nb3Rh", "space_group": "Pm-3n", "property": "electric field gradients and quadrupole couplings", "method": {"name": "r²SCAN", "program": "dft", "known_error": "In our tests on 74 crystals, 83 quadrupole couplings of various elements lay typically 10% from the measured ones, and within 25% four times in five, though small ones can be far off."}, "notes": ["The gradients are for atoms at rest. Vzz is the tensor's principal value of largest size. A coupling is the size of eQVzz/h, for the isotope's tabulated quadrupole moment Q (Stone, IAEA, INDC(NDS)-0833, 2021)."], "structure": {"cell": {"a": 5.149}, "sites": [["Nb", "6c", 0.25, 0, 0.5], ["Rh", "2a", 0, 0, 0]], "relaxed_in": "r²SCAN", "starting_structure": "a measured one from the Crystallography Open Database"}, "values": {"sites": {"Nb": {"Vzz_1e21_V_per_m2": 9.61, "asymmetry": 0.0, "Vzz_axis": "along ⟨100⟩ (towards a neighbouring Nb)", "isotope": "93Nb", "quadrupole_coupling_size_MHz": 74.3, "highest_NQR_line_MHz": 12.4}, "Rh": {"Vzz_1e21_V_per_m2": 0.0}}}, "ground_state": {"method": "r²SCAN", "program": "dft", "energy_above_hull_meV_per_atom": 0, "magnetic_order": "none"}, "notes_on_the_results": {"notes": ["By Löwdin's projections, Nb's d orbitals hold 4.28 electrons, and dxy + dx²−y² − (dxz + dyz)/2 − dz² is −0.40, with z along the axis of Vzz. These counts move charge from anions to cations, so they compare only between sites with like neighbours, and to about 0.03 electron. A positive imbalance makes Vzz more positive, but uneven p orbitals, which aren't counted, often outweigh it."]}, "run_times": {"this_property": ["r²SCAN single point with electric field gradients, 2 runs (8 atoms): 6 s (1,372 k-points) and 8 s (2,916 k-points) on 4 vCPUs (AMD EPYC).", "r²SCAN single point (8 atoms, 686 k-points): 5 s on 4 vCPUs (AMD EPYC).", "Together these used 76 vCPU-seconds."]}}